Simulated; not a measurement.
{"formula": "Ti2V3C4", "space_group": "C2/m", "property": "electron–phonon coupling and superconductivity", "method": {"name": "Harmonic phonons and their coupling to the electrons by linear response in r²SCAN, without spin–orbit coupling, and then the isotropic Eliashberg equations, with an assumed μ* of 0.13, the conventional value (arXiv:cond-mat/9604124), which we take at the phonons' root mean square energy", "program": "dft", "known_error": "In our tests on 39 superconductors it gave 0.3 to 5.5 times the measured transition temperature, and typically 1.3 times, on 20 its λ was typically 1.5 times the value inferred from experiment, and a few metals that hardly superconduct, or don't, got transitions of up to 12 K."}, "notes": ["The mesh of phonons stands for a supercell 11 Å wide. The electrons' smearing of 0.4 eV, with which the phonons were calculated, can hide a weak charge-density wave. For the sums over the Fermi surface, the phonons and their coupling were interpolated onto a much denser mesh.", "In our test, V and two compounds of Ni got three to five times their measured transitions, and other crystals that are rich in V, Cr or Ni may too.", "Our own script gets the gap at 0 K, which is Δ and not 2Δ, from the isotropic transition by Mitrović's fit, the coherence length from that gap, and the penetration depth from λ and the plasma energy, as means over directions for a crystal without defects."], "caution": "Some of these results are doubtful; see the notes after them.", "values": {"electron_phonon_coupling_lambda": 0.41, "lambda_by_the_element_that_moves": {"Ti": 0.11, "V": 0.18, "C": 0.12}, "three_lowest_branches_share_of_lambda_percent": 24, "most_strongly_coupled_share_of_the_zone_that_gives_half_of_lambda_percent": 32, "superconducting_temperature_K": 0.85, "superconducting_temperature_at_other_mu_star_K": {"0.10": 1.9, "0.16": 0.3}, "superconducting_temperature_anisotropic_K": 2.6, "superconducting_temperature_by_mcmillans_formula_K": 1.0, "superconducting_temperature_by_allen_and_dynes_formula_K": 1.0, "superconducting_gap_meV": 0.13, "gap_spread_percent": 170, "london_penetration_depth_nm": 77, "coherence_length_nm": 330, "sommerfeld_coefficient_with_phonon_enhancement_mJ_per_K2_per_mol_of_formula_units": 13, "states_of_both_spins_at_fermi_level_per_eV_per_atom": 0.44, "plasma_energy_eV": 3.0, "root_mean_square_fermi_speed_1e6_m_per_s": 0.29, "coupling_weighted_logarithmic_mean_phonon_energy_meV": 37, "coupling_weighted_root_mean_square_phonon_energy_meV": 49, "lambda_times_mean_square_phonon_energy_meV2": 970, "phonon_energy_below_which_half_of_lambda_lies_meV": 34, "highest_phonon_energy_meV": 92}, "structure": {"cell": {"a": 9.797, "b": 2.959, "c": 7.273, "beta": 118.83}, "sites": [["Ti", "4i", 0.3968, 0, 0.6092], ["V", "2a", 0, 0, 0], ["V", "4i", 0.2117, 0, 0.8185], ["C", "4i", 0.2018, 0, 0.2977], ["C", "4i", 0.3971, 0, 0.0988]], "relaxed_in": "r²SCAN", "starting_structure": "a calculated one from the Alexandria database"}, "ground_state": {"method": "r²SCAN", "program": "dft", "energy_above_hull_meV_per_atom": 43, "magnetic_order": "none"}, "notes_on_the_results": {"notes": ["The anisotropic transition temperature is from equations that let the gap vary over the Fermi surface, and follow the density of states away from the Fermi level. At a quarter of that temperature, the middle 90% of the states at the Fermi level have gaps of 0.09 to 0.54 meV, a spread of 166% of their mean.", "With an eighth of the points on the mesh for the Fermi surface, λ comes out within 1%, and the transition within 0.1 K. The full mesh's density of states is within 3% of the converged one. The phonons' own mesh wasn't refined. At q = (0, 0, 0.5), q = (0.5, 0.5, 0) and q = (1, 0, −0.5) in the reciprocal axes of the cell that is given, where a distortion would double the primitive cell, the phonons are merely interpolated, so an instability there could be missed.", "The anisotropic transition temperature is over three times the isotropic one. It and the gaps' spread may rest on the coupling between a few states, which the mesh may not resolve."]}, "run_times": {"this_property": ["r²SCAN single point, 2 runs (9 atoms): 16 s (960 k-points) and 19 s (108 k-points) on 4 vCPUs (AMD EPYC).", "r²SCAN relaxation (9 atoms, 432 k-points, 2 steps): 27 s on 4 vCPUs (Intel Xeon Platinum 8124M).", "r²SCAN DFPT electron–phonon coupling with its ground state, Boltzmann resistivity and Eliashberg equations (9 atoms, 648 k-points, 24-point q-mesh, 12,288-point fine k- and q-mesh): 75 min on 60 vCPUs (Intel Xeon).", "Together these used 75 vCPU-hours."]}}